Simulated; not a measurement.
{"title": "First ligand exchange, on hydroxylated monoclinic HfO₂(-111), with 2.3 terminal OH, 2.3 bridging OH and 2.3 H₂O per nm²: Hf(NEtMe)₄ binds at O–H and loses NEtMe as HNEtMe", "sort": "first ligand exchange", "process": "Steps of this sort occur in a precursor's half-cycle of atomic layer deposition. These molecules and this surface are one of many combinations that were calculated for comparison, and need not be a working process.", "equation": "O–H* + Hf(NEtMe)₄ → O–Hf(NEtMe)₃* + HNEtMe", "notation": "A star marks what is bound to the surface. NEtMe is ethylmethylamido.", "surface": "hydroxylated monoclinic HfO₂(-111), with 2.3 terminal OH, 2.3 bridging OH and 2.3 H₂O per nm²", "molecules": ["Hf(NEtMe)₄, tetrakis(ethylmethylamido)hafnium (TEMAH)", "HNEtMe, ethylmethylamine"], "series": [{"series": "on several surfaces: Hf(NEtMe)₄ binds at X–H and loses NEtMe as HNEtMe", "what_changes": "the surface", "here": "hydroxylated monoclinic HfO₂(-111), with 2.3 terminal OH, 2.3 bridging OH and 2.3 H₂O per nm²"}, {"series": "on hydroxylated monoclinic HfO₂(-111), with 2.3 terminal OH, 2.3 bridging OH and 2.3 H₂O per nm²: HfL₄ binds at O–H and loses L as HL", "what_changes": "the ligand L", "here": "NEtMe"}], "method": {"slab": "The slab was cut from the bulk crystal, with 3 trilayers, of which the lowest is held. Water was partly split on it, at places that were sought with the learned potential PET-MAD and ranked in r²SCAN+rVV10. Its back has the same ending, which is held too. The cell has r²SCAN+rVV10's own lattice constants. For this record DFT relaxed all but the 54 held atoms of the slab's 144 (Hf₃₆H₂₄O₈₄), in a periodic cell of 11.87 by 12.09 Å at 114° (1.31 nm²) that is 30 Å high. Any DFT that went into making the slab beforehand, as for its lattice constants, was done in our DFT code, another plane-wave PAW code.", "dft": "Plane-wave PAW DFT in VASP 6.6.1, with a cutoff of 500 eV, the Γ point alone, Gaussian smearing of 0.01 eV and a dipole correction. Each gas is one molecule in a box, at the same cutoff. The PAW datasets are VASP's C_GW_new, H_GW, Hf_sv_GW, N_GW_new and O_GW_new, whose projectors are applied in real space on slabs. Structures were converged on r²SCAN+rVV10's own forces, to 0.03 eV/Å unless a doubt says otherwise, by our optimiser, in which a learned potential only chooses the next point. Each energy is then a single point from a fresh start, with its total moment held at a whole number. Where a closed shell on a slab had orbitals that polarise easily, or a narrow gap, a start with opposed moments was tried too, and a triplet if that won, if the gap was narrow or, in r²SCAN+rVV10, if one atom had filled and empty levels close together. A molecule with a small gap was tried at other total moments. Other methods began from r²SCAN+rVV10's moments, and on a slab kept an open shell's total. The lowest state is given, and that search can miss a lower one. The values in HSE06-D3(BJ), rev-vdW-DF2 and RPBE are such single points on r²SCAN+rVV10's structures, and not those methods' own minima or saddles. RPBE has no dispersion term, so can put a state that dispersion binds, as it does a large adsorbed molecule, far too high. Short launches in RPBE start each run, seed its spins, and print the charges of r²SCAN+rVV10's orbitals, which they then hold still. Their energies and forces, of which VASP can warn, aren't used.", "search": "Paths were searched with the potential PET-MAD (PET-MAD-S 1.6, learned from r²SCAN without spin), with D3(BJ) added. From 30 choices of reacting atoms it relaxed 247 poses with the bonds half made, tried to climb from 34 of them to saddles, and drove the bonds from 20 other starts, and found 35 paths, repeats included. The choices were of these sorts: at an OH₂ bonded to one Hf, with that group's own hydrogen; at an OH bonded to one Hf, with that group's own hydrogen; at an OH bonded to two Hf, with that group's own hydrogen; at an OH₂ bonded to one Hf, with the proton of a neighbour, an OH bonded to one Hf; at an OH bonded to two Hf, with the proton of a neighbour, an OH bonded to one Hf; at an OH₂ bonded to one Hf, with the proton of a neighbour, an OH bonded to two Hf; at an OH bonded to one Hf, with the proton of a neighbour, an OH₂ bonded to one Hf; at an OH bonded to one Hf, with the proton of a neighbour, an OH bonded to two Hf; and 5 more. A second learned potential made 192 further searches for saddles and relaxed 200 poses of the adsorbed gas. 6 of the lowest paths were then tried in DFT. The record gives one that runs downhill from the gas if there is one, and otherwise the lowest, preferring those without side reactions. Each saddle has a negative curvature in DFT, and was followed down on both sides. A lower path, or another reaction altogether, may exist. Any barrier between the gas and the path's start wasn't searched for in DFT.", "zero_point_terms": "They are harmonic, from the vibrations of 23 atoms at and around the reacting bonds, with all the others held. Each is for r²SCAN+rVV10's own states, and needn't suit a method whose value is between others. None is given for a value whose free molecule isn't wholly among those atoms. DFT's are from central differences of 0.03 Å, which soften the turning of an X–H, so that a free H₂'s or HF's reads up to about 200i cm⁻¹. "}, "known_errors": ["This sort of step missed our check against measurements. Against 4 measured apparent activation energies, of silanes with silica's OH and of water with Al–CH₃, with zero-point terms added, r²SCAN+rVV10 was off by 0.27 eV on average (31% of their mean size), and too low in 2. On the same structures the error was 0.26 eV (30%) in HSE06-D3(BJ), 0.28 eV (33%) in rev-vdW-DF2, 0.48 eV (56%) in RPBE. Of 5 differences over 0.3 eV between those cases, r²SCAN+rVV10 had the right sign in 3, and was off by 0.45 eV (55%) on average. One reference was measured in supercritical CO₂, and one is our slope through two measured rates. No barrier of a metal precursor, or on a nitride, was checked. As a rough test of energies, one molecule's ligand exchanges in r²SCAN+rVV10 released this share of a whole cycle's measured heat, which includes the film's condensation: 72% for Al₂O₃. These checks, and any counts of repeated searches, are from calculations in our DFT code, another code. On our DFT code's structures for 81 cases, VASP's barriers and energies differed from that code's by a mean 0.016 eV in r²SCAN+rVV10 (1.4% of their mean size), by 0.009 eV or less in HSE06-D3(BJ) and RPBE (under 1%), and by 0.031 eV in rev-vdW-DF2 (3%). In the 38 quickest of 64 cases that were repeated whole, r²SCAN+rVV10's values differed by a median 0.013 eV (1%). But three of those searches ended with another path or site, and had values up to fourfold, or 1.5 eV, apart.", "In 97 random steps of this kind, searched with one potential, a second search with twice the tries found a path more than 0.1 eV lower, or one with no barrier, in 16, where barriers averaged 0.9 eV. Three slower ones hadn't ended, and neither search can find a mechanism that wasn't among its routes.", "In our DFT code, a finer k-mesh moved barriers and reaction energies by under 0.01 eV on average (under 1%), and by 0.17 eV at most.", "Energies are electronic ones, extrapolated to no smearing, with no zero-point, thermal or entropy terms and no spin–orbit coupling. They hold for this slab and coverage, and the slab's size wasn't varied for this case."], "doubts": ["Some of these results are doubtful; see the notes after them."], "reacting_bonds": {"site_and_mechanism": "at an OH bonded to one Hf, with the proton of a neighbour, an OH₂ bonded to one Hf", "bonds_to_form": ["H140–N148", "Hf145–O130"], "bonds_to_break": ["O134–H140"], "bonds_free_to_break_or_stay": ["Hf145–N148"]}, "outcome": "One saddle was found on the path. The path's largest rise is from the path's end to the products apart.", "values": [{"quantity": "barrier", "definition": "The energy of the saddle less that of the adsorbed complex. The path itself starts 0.04 eV above the latter, and no barrier between those two was calculated.", "eV": {"r²SCAN+rVV10": 0.07, "HSE06-D3(BJ)": 0.07, "rev-vdW-DF2": 0.09, "RPBE": 0.25}, "agreement": "The slab's 3 methods with dispersion span 0.02 eV.", "zero_point_term_to_add_eV": {"r²SCAN+rVV10": -0.05}}, {"quantity": "saddle's energy from the gas", "definition": "The energy of the saddle less that of the reactants apart. It's negative where the saddle lies below the gas's level.", "eV": {"r²SCAN+rVV10": -1.49, "HSE06-D3(BJ)": -1.57, "rev-vdW-DF2": -1.14, "RPBE": 1.27}, "agreement": "The slab's 3 methods with dispersion agree on the sign, and span 0.43 eV, or 29% of r²SCAN+rVV10's value. RPBE, without dispersion, has the opposite sign to r²SCAN+rVV10."}, {"quantity": "reverse barrier", "definition": "The energy of the saddle less that of the path's end.", "eV": {"r²SCAN+rVV10": 0.21, "HSE06-D3(BJ)": 0.22, "rev-vdW-DF2": 0.21, "RPBE": 0.22}, "agreement": "The slab's 3 methods with dispersion span 0.01 eV, or 5% of r²SCAN+rVV10's value.", "zero_point_term_to_add_eV": {"r²SCAN+rVV10": -0.09}}, {"quantity": "largest rise", "definition": "Each method's own largest rise from one state to a later one, between the reactants and the products, among the states that it calculated. In r²SCAN+rVV10 it's from the path's end to the products apart.", "eV": {"r²SCAN+rVV10": 0.9, "HSE06-D3(BJ)": 0.7, "rev-vdW-DF2": 0.81, "RPBE": 1.27}, "agreement": "The slab's 3 methods with dispersion span 0.20 eV, or 22% of r²SCAN+rVV10's value."}, {"quantity": "adsorption energy", "definition": "The energy of the adsorbed complex less that of the reactants apart. It's negative where the gas binds. The value includes a change of the surface's own, in which O133–H136 parted. Only places near the reacting sites were searched.", "eV": {"r²SCAN+rVV10": -1.56, "HSE06-D3(BJ)": -1.64, "rev-vdW-DF2": -1.23, "RPBE": 1.02}, "agreement": "The slab's 3 methods with dispersion agree on the sign, and span 0.41 eV, or 26% of r²SCAN+rVV10's value. RPBE, without dispersion, has the opposite sign to r²SCAN+rVV10."}, {"quantity": "reaction energy", "definition": "The energy of the products apart less that of the reactants apart. It's negative where the step releases energy. The surface after was relaxed from this path's end, and may not be in its lowest form.", "eV": {"r²SCAN+rVV10": -0.8, "HSE06-D3(BJ)": -1.09, "rev-vdW-DF2": -0.54, "RPBE": 0.59}, "agreement": "The slab's 3 methods with dispersion agree on the sign, and span 0.55 eV, or 69% of r²SCAN+rVV10's value. RPBE, without dispersion, has the opposite sign to r²SCAN+rVV10."}, {"quantity": "reaction energy to the lowest product found", "definition": "The same equation's energy, to the lowest product of a separate search over sites and conformers, which a learned potential proposed and DFT relaxed. No path to that product was calculated. This case's series take this value. Its route or site, before it relaxed: with the Hf set on two O of the face's, in a search over the places beside its anchor. In it O133 is bonded to H139, Hf114 and Hf145; Hf145 is bonded to N172, N160, O132, O133, N184 and O111.", "eV": {"r²SCAN+rVV10": -2.51, "HSE06-D3(BJ)": -2.53, "rev-vdW-DF2": -1.96, "RPBE": 0.35}, "agreement": "The slab's 3 methods with dispersion agree on the sign, and span 0.57 eV, or 23% of r²SCAN+rVV10's value. RPBE, without dispersion, has the opposite sign to r²SCAN+rVV10."}, {"quantity": "reaction energy before anything leaves", "definition": "The energy of the path's end less that of the reactants apart.", "eV": {"r²SCAN+rVV10": -1.7, "HSE06-D3(BJ)": -1.79, "rev-vdW-DF2": -1.35, "RPBE": 1.05}, "agreement": "The slab's 3 methods with dispersion agree on the sign, and span 0.44 eV, or 26% of r²SCAN+rVV10's value. RPBE, without dispersion, has the opposite sign to r²SCAN+rVV10."}, {"quantity": "desorption energy of what leaves", "definition": "The energy of the products apart less that of the path's end. It includes the surface's relaxation afterwards, and no barrier to it was searched for.", "eV": {"r²SCAN+rVV10": 0.9, "HSE06-D3(BJ)": 0.7, "rev-vdW-DF2": 0.81, "RPBE": -0.46}, "agreement": "The slab's 3 methods with dispersion agree on the sign, and span 0.20 eV, or 22% of r²SCAN+rVV10's value. RPBE, without dispersion, has the opposite sign to r²SCAN+rVV10."}], "rate_constants": {"about": "log₁₀ of rates in s⁻¹ over one saddle at one site, by harmonic transition-state theory. Each takes its method's energies, and r²SCAN+rVV10's quantum vibrations of the atoms that the zero-point terms cover, with those under 50 cm⁻¹ raised to that. The spread is that of the methods with dispersion. It isn't the whole error, since tunnelling, other paths, anharmonic motion and the other atoms' entropy are left out. None is given where a barrier is too low for the theory, or from a molecule that the method binds by under 3kT. They haven't been checked against measurements, and aren't rates of growth or etching.", "tables": [{"of": "From the adsorbed complex over the saddle. The molecule can desorb instead, so this doesn't rank gases by how readily they react. The products lie above this saddle, so the whole step can be far slower.", "rates": [{"celsius": 100, "log10_per_second": {"r²SCAN+rVV10": null, "HSE06-D3(BJ)": null, "rev-vdW-DF2": 11.9, "RPBE": null}}, {"celsius": 200, "log10_per_second": {"r²SCAN+rVV10": null, "HSE06-D3(BJ)": null, "rev-vdW-DF2": 12.0, "RPBE": null}}, {"celsius": 300, "log10_per_second": {"r²SCAN+rVV10": null, "HSE06-D3(BJ)": null, "rev-vdW-DF2": 12.1, "RPBE": null}}, {"celsius": 400, "log10_per_second": {"r²SCAN+rVV10": null, "HSE06-D3(BJ)": null, "rev-vdW-DF2": 12.2, "RPBE": null}}]}, {"of": "Backwards from the path's end over the saddle. The molecule can desorb instead, so this doesn't rank gases by how readily they react.", "rates": [{"celsius": 100, "log10_per_second": {"r²SCAN+rVV10": 11.0, "HSE06-D3(BJ)": 10.8, "rev-vdW-DF2": 11.0, "RPBE": null}, "spread_in_decades": 0.2}, {"celsius": 200, "log10_per_second": {"r²SCAN+rVV10": 11.4, "HSE06-D3(BJ)": 11.2, "rev-vdW-DF2": 11.3, "RPBE": null}, "spread_in_decades": 0.2}, {"celsius": 300, "log10_per_second": {"r²SCAN+rVV10": 11.6, "HSE06-D3(BJ)": 11.5, "rev-vdW-DF2": 11.6, "RPBE": null}, "spread_in_decades": 0.1}, {"celsius": 400, "log10_per_second": {"r²SCAN+rVV10": 11.7, "HSE06-D3(BJ)": 11.7, "rev-vdW-DF2": 11.7, "RPBE": null}, "spread_in_decades": 0.0}]}]}, "notes": ["HSE06-D3(BJ)'s exact exchange is on VASP's coarser grid (PRECFOCK = Fast). "], "states": {"about": "All of these are r²SCAN+rVV10's, unless a key names another method. An atom's number is its place in the cell, and a bonded neighbour is any atom within about 1.3 times the sum of the covalent radii, which at a saddle can be a mere contact. Energies count from the surface before the step, with any arriving gas far away. An imaginary wavenumber is from DFT's curvature along a direction that the optimiser's model gave, so its size is roughly a lower limit. Stiff vibrations are the harmonic ones above 1300 cm⁻¹, of the atoms around the reacting bonds alone. A slab's gap and edges are those of the whole thin slab at its k-points, surface states and underside included, so they aren't the material's own. Where a molecule has no bound empty level, its LUMO is a state of its box. The dipole is the whole cell's, and is positive where its positive end is on top. Bader's charges are from VASP's smooth valence density, in basins that critic2 found, and in tests lay up to 0.23 e from those of our DFT code (about 6% of Si's, and 10% of H's). ", "in_order": [{"state": "the surface before the step", "is": "a minimum", "lengths_Å": {"O134–H140": 0.97}, "stiff_vibrations_per_cm": [1404, 1657, 2875, 2887, 3714, 3800], "bonded_neighbours_Å": {"O130": "H142 0.96, Hf103 2.09", "O134": "H140 0.97, H138 1.01, Hf112 2.28", "H140": "O134 0.97"}, "bader_charges_e": {"O130": -1.29, "O134": -1.34, "H140": 0.67}, "gap_eV": {"r²SCAN+rVV10": 4.82, "HSE06-D3(BJ)": 5.84}, "band_edges_from_the_vacuum_eV": {"r²SCAN+rVV10": {"highest_filled": -6.56, "lowest_empty": -1.74}, "HSE06-D3(BJ)": {"highest_filled": -7.3, "lowest_empty": -1.46}}, "dipole_e_Å": 0.0}, {"state": "the arriving gas", "is": "a molecule of HfC₁₂H₃₂N₄", "lengths_Å": {"Hf145–N148": 2.04}, "bonded_neighbours_Å": {"Hf145": "N160 2.03, N148 2.04, N184 2.05, N172 2.05", "N148": "C149 1.45, C147 1.45, Hf145 2.04"}, "bader_charges_e": {"Hf145": 2.32, "N148": -1.31}, "homo_lumo_gap_eV": {"r²SCAN+rVV10": 4.3, "HSE06-D3(BJ)": 4.78}}, {"state": "the adsorbed complex", "is": "a minimum off the path, the lowest that was found with the gas whole, which may lie at another site", "energy_eV": -1.56, "lengths_Å": {"Hf145–N148": 2.09, "Hf145–O133": 2.27, "H189–Hf117": 2.4}, "bonded_neighbours_Å": {"Hf117": "O93 2.00, O111 2.06, O96 2.12, O120 2.15, O123 2.18, O126 2.18", "O133": "H139 0.97, Hf114 2.21, Hf145 2.27", "Hf145": "N160 2.07, N184 2.07, N148 2.09, N172 2.12, O133 2.27", "N148": "C149 1.45, C147 1.46, Hf145 2.09", "H189": "C183 1.13"}, "bader_charges_e": {"Hf117": 2.64, "O133": -1.36, "Hf145": 2.42, "N148": -1.29, "H189": -0.12, "sum over the atoms from the gas": 0.03}, "gap_eV": {"r²SCAN+rVV10": 2.62, "HSE06-D3(BJ)": 3.47}, "dipole_e_Å": -0.14, "other_bonds_since_the_reactants": "O132–H136 and O133–Hf145 formed, and O133–H136 parted"}, {"state": "the path's start", "is": "a minimum", "energy_eV": -1.52, "lengths_Å": {"H140–N148": 1.64, "Hf145–O130": 2.2, "O134–H140": 1.04, "Hf145–N148": 2.12}}, {"state": "the saddle", "is": "a saddle", "energy_eV": -1.49, "lengths_Å": {"H140–N148": 1.43, "Hf145–O130": 2.22, "O134–H140": 1.11, "Hf145–N148": 2.15}, "angles_deg": {"O134–H140–N148": 168, "Hf145–N148–H140": 106, "N148–Hf145–O130": 87}, "bonded_neighbours_Å": {"O130": "H142 0.98, Hf103 2.13, Hf145 2.22", "O134": "H138 0.97, H140 1.11, Hf112 2.20", "H140": "O134 1.11", "Hf145": "N160 2.07, N184 2.10, N172 2.11, N148 2.15, O130 2.22", "N148": "C149 1.47, C147 1.48, Hf145 2.15"}, "bader_charges_e": {"O130": -1.37, "O134": -1.34, "H140": 0.6, "Hf145": 2.43, "N148": -1.27}, "gap_eV": {"r²SCAN+rVV10": 3.08, "HSE06-D3(BJ)": 3.98}, "dipole_e_Å": 0.2}, {"state": "the path's end", "is": "a minimum", "energy_eV": -1.7, "lengths_Å": {"H140–N148": 1.06, "Hf145–O130": 2.16, "O134–H140": 1.66, "Hf145–N148": 2.29}, "bonded_neighbours_Å": {"O130": "H142 0.99, Hf145 2.16, Hf103 2.20", "O134": "H138 0.96, Hf112 2.08", "H140": "N148 1.06", "Hf145": "N172 2.06, N160 2.07, N184 2.11, N148 2.29, O130 2.16", "N148": "H140 1.06, C149 1.48, C147 1.51, Hf145 2.29"}, "bader_charges_e": {"O130": -1.38, "O134": -1.33, "H140": 0.52, "Hf145": 2.43, "N148": -1.24}, "gap_eV": {"r²SCAN+rVV10": 3.7, "HSE06-D3(BJ)": 4.51}, "dipole_e_Å": 0.61}, {"state": "the surface after the step", "is": "a minimum", "lengths_Å": {"Hf145–O130": 1.9}, "stiff_vibrations_per_cm": [1365, 2948, 3664, 3836], "bonded_neighbours_Å": {"O130": "Hf145 1.90, Hf103 2.03", "O134": "H138 0.96, Hf112 2.01", "Hf145": "O130 1.90, N160 2.01, N172 2.09, N184 2.11"}, "bader_charges_e": {"O130": -1.26, "O134": -1.29, "Hf145": 2.38}, "gap_eV": {"r²SCAN+rVV10": 3.72, "HSE06-D3(BJ)": 4.67}, "band_edges_from_the_vacuum_eV": {"r²SCAN+rVV10": {"highest_filled": -4.88, "lowest_empty": -1.16}, "HSE06-D3(BJ)": {"highest_filled": -5.48, "lowest_empty": -0.81}}, "dipole_e_Å": 0.5, "other_bonds_since_the_reactants": "O118–H142 formed, and O130–H142 parted"}, {"state": "the leaving gas", "is": "a molecule of C₃H₉N", "lengths_Å": {"H140–N148": 1.02}, "bonded_neighbours_Å": {"H140": "N148 1.02", "N148": "H140 1.02, C149 1.45, C147 1.46"}, "bader_charges_e": {"H140": 0.4, "N148": -1.14}, "homo_lumo_gap_eV": {"r²SCAN+rVV10": 5.13, "HSE06-D3(BJ)": 5.6}}]}, "structures": {"about": "Positions in Å of the reacting groups and the atoms that hold them, with the vacuum along +z. The slab is periodic in its plane, so two bonded atoms may be printed a cell apart. The minima and saddles are r²SCAN+rVV10's.", "the path's start": "Hf103 1.97 5.65 14.80; Hf112 -1.13 6.93 15.01; O130 2.08 5.39 16.93; O134 -1.08 6.80 17.26; H138 -1.68 6.05 17.39; H140 -0.31 6.68 17.95; H142 3.05 5.26 16.86; Hf145 1.91 5.03 19.10; C146 0.31 8.33 21.15; C147 -0.13 7.18 20.26; N148 0.78 6.83 19.15; C149 1.27 8.04 18.48; H150 1.32 8.18 21.54; H151 0.30 9.29 20.63; H152 -0.36 8.41 22.01; H153 -1.12 7.45 19.83; H154 -0.28 6.29 20.87; H155 1.74 7.77 17.53; H156 0.45 8.72 18.24; H157 2.01 8.60 19.07; C158 0.07 4.01 22.71; C159 1.38 3.68 22.00; N160 1.88 4.75 21.15; C161 2.55 5.77 21.95; H162 -0.74 4.17 21.99; H163 0.16 4.92 23.32; H164 -0.23 3.20 23.38; H165 2.14 3.42 22.75; H166 1.23 2.79 21.39; H167 1.87 6.27 22.66; H168 2.97 6.55 21.31; H169 3.37 5.33 22.54; C170 -1.41 3.81 18.94; C171 -0.36 2.74 19.16; N172 0.97 3.18 18.79; C173 1.91 2.06 18.81; H174 -1.47 4.09 17.88; H175 -1.19 4.72 19.51; H176 -2.40 3.46 19.25; H177 -0.40 2.40 20.21; H178 -0.63 1.86 18.56; H179 2.90 2.38 18.46; H180 1.59 1.26 18.12; H181 2.02 1.62 19.81; C182 4.81 3.30 20.49; C183 5.04 4.71 19.97; N184 4.05 5.19 19.00; C185 4.46 6.54 18.61; H186 5.58 3.06 21.23; H187 4.88 2.56 19.69; H188 3.84 3.21 20.97; H189 6.04 4.77 19.50; H190 5.09 5.41 20.83; H191 5.46 6.53 18.15; H192 4.51 7.23 19.47; H193 3.76 7.00 17.89", "the saddle": "Hf103 1.96 5.66 14.82; Hf112 -1.13 6.94 15.04; O130 2.03 5.53 16.95; O134 -1.17 6.83 17.24; H138 -1.77 6.09 17.36; H140 -0.40 6.76 18.04; H142 3.00 5.38 16.95; Hf145 1.79 5.24 19.13; C146 -0.02 8.39 21.17; C147 -0.43 7.27 20.22; N148 0.51 6.97 19.12; C149 1.01 8.21 18.51; H150 0.98 8.24 21.57; H151 -0.04 9.37 20.67; H152 -0.72 8.43 22.00; H153 -1.41 7.53 19.78; H154 -0.57 6.35 20.80; H155 1.49 7.97 17.55; H156 0.19 8.89 18.28; H157 1.73 8.74 19.14; C158 -0.07 4.14 22.69; C159 1.27 3.88 22.02; N160 1.74 4.97 21.19; C161 2.38 5.99 22.00; H162 -0.87 4.24 21.95; H163 -0.06 5.06 23.28; H164 -0.34 3.32 23.37; H165 2.02 3.66 22.80; H166 1.20 2.97 21.42; H167 1.70 6.44 22.73; H168 2.77 6.81 21.37; H169 3.24 5.58 22.56; C170 -1.41 3.81 18.91; C171 -0.31 2.80 19.16; N172 1.00 3.31 18.81; C173 2.00 2.24 18.85; H174 -1.45 4.10 17.85; H175 -1.26 4.73 19.49; H176 -2.39 3.41 19.18; H177 -0.35 2.46 20.21; H178 -0.52 1.90 18.56; H179 2.97 2.60 18.50; H180 1.71 1.41 18.18; H181 2.13 1.82 19.86; C182 4.77 3.76 20.53; C183 4.93 5.16 19.98; N184 3.85 5.63 19.11; C185 4.24 6.93 18.58; H186 5.60 3.53 21.20; H187 4.78 3.02 19.72; H188 3.84 3.65 21.08; H189 5.88 5.22 19.42; H190 5.06 5.87 20.83; H191 5.19 6.87 18.01; H192 4.41 7.68 19.38; H193 3.48 7.35 17.92", "the path's end": "Hf103 1.95 5.66 14.79; Hf112 -1.14 6.94 15.13; O130 2.10 5.41 16.98; O134 -1.16 6.95 17.21; H138 -1.79 6.25 17.44; H140 0.11 6.75 18.27; H142 3.07 5.28 16.81; Hf145 2.00 4.97 19.09; C146 0.30 8.56 20.97; C147 -0.10 7.32 20.19; N148 0.80 6.93 19.05; C149 1.55 8.09 18.50; H150 1.32 8.50 21.36; H151 0.22 9.47 20.37; H152 -0.38 8.67 21.82; H153 -1.10 7.49 19.75; H154 -0.16 6.47 20.87; H155 2.02 7.78 17.57; H156 0.86 8.90 18.24; H157 2.30 8.44 19.20; C158 0.06 4.22 22.75; C159 1.38 3.89 22.06; N160 1.87 4.92 21.16; C161 2.45 6.02 21.90; H162 -0.75 4.32 22.02; H163 0.12 5.15 23.32; H164 -0.23 3.42 23.45; H165 2.14 3.68 22.83; H166 1.26 2.96 21.49; H167 1.72 6.57 22.52; H168 2.91 6.76 21.22; H169 3.25 5.68 22.58; C170 -1.13 3.98 18.98; C171 -0.23 2.78 19.17; N172 1.16 3.11 18.88; C173 1.99 1.91 18.82; H174 -1.02 4.39 17.97; H175 -0.90 4.79 19.69; H176 -2.18 3.72 19.13; H177 -0.33 2.39 20.20; H178 -0.56 1.98 18.50; H179 2.99 2.14 18.46; H180 1.56 1.18 18.11; H181 2.06 1.41 19.80; C182 4.71 3.12 20.56; C183 5.00 4.54 20.12; N184 4.10 5.06 19.08; C185 4.62 6.38 18.67; H186 5.40 2.84 21.36; H187 4.84 2.41 19.74; H188 3.69 3.03 20.95; H189 6.03 4.59 19.73; H190 4.98 5.21 20.99; H191 5.61 6.28 18.21; H192 4.71 7.07 19.53; H193 3.96 6.86 17.94"}, "notes_on_the_results": {"doubts": ["By the adsorbed complex, O133–H136 parted too. The equation doesn't show that, and the energies include it.", "By the surface after the step, O130–H142 parted too. The equation doesn't show that, and the energies include it.", "This path's product lies 1.7 eV above the lowest that was found in r²SCAN+rVV10, so the rise to it is this path's alone, and the step's may be far lower."]}, "run_times": ["search for the step's paths with the learned potential PET-MAD and D3(BJ) (193 atoms): 12,254 s on 16 vCPUs (AMD EPYC).", "first guesses at the step's saddles with the learned potential PET-MAD and D3(BJ) (193 atoms): 1,060 s on 16 vCPUs (AMD EPYC).", "searches for saddles and their ends with a learned potential, and not DFT, 3 runs (193 atoms): 42 to 527 s each on one shared H100.", "turning groups about their bonds, with no energies: 5 s on 4 vCPUs (AMD EPYC).", "relaxations with a learned potential, and not DFT, 2 runs (180 to 193 atoms): 43 to 84 s each on one shared H100.", "checks of the proposed structures with the learned potential PET-MAD and D3(BJ), 2 runs (193 atoms): 133 to 1,287 s each on 8 vCPUs (AMD EPYC).", "r²SCAN+rVV10 relaxation in VASP, with the learned potential PET-MAD choosing the steps, 11 runs (144 to 193 atoms): 1,037 to 4,241 s each on 32 vCPUs (AMD EPYC).", "r²SCAN+rVV10 single point in VASP, after a rough start in RPBE, 14 runs (144 to 193 atoms): 374 to 793 s each on 32 vCPUs (AMD EPYC, Intel Xeon).", "r²SCAN+rVV10 relaxation of a molecule in VASP, with the learned potential PET-MAD choosing the steps, 5 runs (13 to 49 atoms): 232 to 3,867 s each on 8 vCPUs (AMD EPYC).", "r²SCAN+rVV10 single point of a molecule in VASP, after a rough start in RPBE, 3 runs (13 to 49 atoms): 172 to 405 s each on 8 vCPUs (AMD EPYC, Intel Xeon).", "r²SCAN+rVV10 search for saddles and their ends in VASP, with the learned potential PET-MAD choosing the steps (193 atoms): 22,341 s on 32 vCPUs (AMD EPYC).", "search for the lowest product with the learned potential PET-MAD and D3(BJ) (193 atoms): 911 s on 16 vCPUs (Intel Xeon).", "relaxations with the learned potential PET-MAD and D3(BJ) (180 atoms): 297 s on 16 vCPUs (AMD EPYC).", "rev-vdW-DF2 single point in VASP, after a rough start in RPBE, 6 runs (144 to 193 atoms): 622 to 996 s each on 16 vCPUs (AMD EPYC, Intel Xeon).", "RPBE single point in VASP, after a rough start in RPBE, 6 runs (144 to 193 atoms): 312 to 1,059 s each on 16 vCPUs (AMD EPYC, Intel Xeon).", "HSE06-D3(BJ) single point in VASP, after a rough start in RPBE, 6 runs (144 to 193 atoms): 1,379 to 2,948 s each on 32 vCPUs (AMD EPYC, Intel Xeon).", "rev-vdW-DF2 single point of a molecule in VASP, after a rough start in RPBE, 2 runs (13 to 49 atoms): 71 to 6,478 s each on 8 vCPUs (AMD EPYC, Intel Xeon).", "RPBE single point of a molecule in VASP, after a rough start in RPBE, 2 runs (13 to 49 atoms): 35 to 4,252 s each on 8 vCPUs (AMD EPYC).", "HSE06-D3(BJ) single point of a molecule in VASP, after a rough start in RPBE, 2 runs (13 to 49 atoms): 60 to 342 s each on 8 vCPUs (AMD EPYC, Intel Xeon).", "r²SCAN+rVV10 force constants by finite differences in VASP, 5 runs (144 to 193 atoms): 8,573 to 20,680 s each on 32 vCPUs (Intel Xeon).", "r²SCAN+rVV10 force constants by finite differences in VASP, 2 runs (13 to 49 atoms): 2,864 to 17,228 s each on 8 vCPUs (AMD EPYC)."]}